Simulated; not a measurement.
{"formula": "TiB2", "space_group": "P6/mmm", "property": "the elastic constants, and the bulk, shear and Young's moduli", "method": {"name": "small strains, starting from the crystal as relaxed in LAK", "program": "VASP 6.6.1", "run_in": "LAK", "as_run": ["VASP strained the relaxed crystal, in LAK."], "in_general": "The cell is strained slightly along each independent direction, its atoms are relaxed, and the elastic constants are read from the stresses, in the ground state's own method and magnetic order. The moduli are Hill's means for a dense polycrystal at 0 K. They say how a perfect crystal gives at first, and nothing of when it yields or breaks. Our DFT code, VASP or ABINIT gives the forces and stresses, and our own scripts fit the constants to them. Outside our DFT code they also relax the atoms, and they correct VASP's stress for its cutoff."}, "notes": ["VASP strained the relaxed crystal, in LAK."], "structure": {"cell": {"a": 3.034, "c": 3.247}, "sites": [["Ti", "1a", 0, 0, 0], ["B", "2d", "1/3", "2/3", 0.5]], "relaxed_in": "LAK", "starting_structure": "a measured one from the Crystallography Open Database"}, "values": {"bulk_modulus_in_GPa": 263, "shear_modulus_in_GPa": 274, "Young's_modulus_in_GPa": 611}, "notes_on_the_results": {"notes": ["Elastic constants in GPa (atoms relaxed under strains of about 2%, x along a and y in the plane of a and b): C₁₁ = 689, C₁₂ = 61.6, C₁₃ = 104, C₃₃ = 475, C₄₄ = 274.", "A polycrystal, by Hill's mean: bulk modulus 263 GPa, shear modulus 274 GPa, Young's modulus 611 GPa, Poisson's ratio 0.11."]}, "run_times": {"this_calculation": ["The learned potential PET-OMat, finite-difference Hessian to precondition DFT's relaxation, 4 runs (3 atoms): 1 to 17 s each on 4 vCPUs (Intel Xeon), summing to 35 s.", "VASP, LAK relaxation in a fixed cell for the elastic constants, 4 runs (3 atoms, 13,248 k-points): from 48 s (1 step) to 9.6 min (2 steps) on 16 vCPUs (AMD EPYC), summing to 15 min.", "Together these used 4.0 vCPU-hours."]}}